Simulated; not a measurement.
{"title": "HCl breaking the last Si–Si back bond of (*Si)SiF₃, on Si(111), with one H on each top Si atom", "sort": "cleavage of the last back bond", "process": "chemical etching, by neutral molecules or atoms in a vacuum, with no ions, light or solvent", "equation": "(*Si)SiF₃ + HCl(g) → *SiH + SiClF₃(g)", "notation": "A star marks an atom that is bound to the rest of the solid, a dot a dangling bond, and (g) one molecule or atom in the gas.", "surface": "Si(111), with one H on each top Si atom. In place of one H, a further Si atom with F, F and F was bound to the surface.", "molecules": ["HCl, hydrogen chloride"], "series": [{"series": "A molecule breaks one of a surface atom's bonds (the proton's relay: none; the surface: Si(111), with one H on each top Si atom; the site: 1; the bond: to *Si (a back bond); the atom's end groups: F₃; the atom's bonds to the solid: 1; the added atom: Si)", "what_changes": "the etchant", "here": "HCl"}, {"series": "A molecule breaks one of a surface atom's bonds (the etchant: HCl; the proton's relay: none; the surface: Si(111), with one H on each top Si atom; the site: 1; the bond: to *Si (a back bond); the atom's bonds to the solid: 1; the added atom: Si)", "what_changes": "the atom's end groups", "here": "F₃"}], "method": {"slab": "The slab was cut from the bulk crystal, with 3 bilayers and an H-capped back. The lowest bilayer and its H are held. For this record DFT relaxed all but the 27 held atoms of the slab's 75 (Si₅₅H₁₇F₃), in a periodic cell of 11.53 by 11.53 Å at 120° (1.15 nm²) that is 27.5 Å high. The cell's sides and the held atoms' places were set beforehand, with our DFT code, another plane-wave PAW code.", "dft": "Plane-wave PAW DFT in VASP 6.6.1, with a cutoff of 500 eV, a 2×2 mesh of k-points shifted from Γ by 0.5 and 0.5 of a step, Gaussian smearing of 0.01 eV and a dipole correction. Each gas is one molecule in a box, at the same cutoff. The PAW datasets are VASP's Cl_h, F_GW_new, H_GW and Si, whose projectors are applied in real space on slabs. Structures were converged on r²SCAN+rVV10's own forces, to 0.03 eV/Å unless a doubt says otherwise, by our optimiser, in which a learned potential only chooses the next point. Each energy is then a single point from a fresh start, with its total moment held at a whole number. Where a closed shell on a slab had orbitals that polarise easily, or a narrow gap, a start with opposed moments was tried too, and a triplet if that won, if the gap was narrow or, in r²SCAN+rVV10, if one atom had filled and empty levels close together. A molecule with a small gap was tried at other total moments. Other methods began from r²SCAN+rVV10's moments, and on a slab kept an open shell's total. The lowest state is given, and that search can miss a lower one. The values in HSE06-D3(BJ), rev-vdW-DF2 and RPBE are such single points on r²SCAN+rVV10's structures, and not those methods' own minima or saddles. RPBE has no dispersion term, so can put a state that dispersion binds, as it does a large adsorbed molecule, far too high. Short launches in RPBE start each run, seed its spins, and print the charges of r²SCAN+rVV10's orbitals, which they then hold still. Their energies and forces, of which VASP can warn, aren't used. HSE06's exact exchange is on VASP's coarser grid (PRECFOCK = Fast), which by an estimate puts about 1% of such cases off by 0.02 to 0.05 eV, or over 10% of a small value.", "search": "Paths were searched with the potential PET-MAD (PET-MAD-S 1.6, learned from r²SCAN without spin), with D3(BJ) added. From 1 choice of reacting atoms it relaxed 101 poses with the bonds half made, tried to climb from 7 of them to saddles, and drove the bonds from 10 other starts, and found 14 paths, repeats included. 4 of the lowest paths were then tried in DFT. The record gives one that runs downhill from the gas if there is one, and otherwise the lowest, preferring those without side reactions. Each saddle has a negative curvature in DFT, and was followed down on both sides. A lower path, or another reaction altogether, may exist. Any barrier between the gas and the path's start wasn't searched for in DFT. Beside those counts, a second search from 25 new starts, with another learned potential, offered DFT one further path. The path that is given came from it. The lowest product was also sought by a second search, from new starts.", "clusters": "A value “on a cluster” is the slab's in HSE06-D3(BJ), plus the named method's less HSE06-D3(BJ)'s on H10ClF3Si5, which is cut from each structure around the reacting atoms, with H on its 9 cut bonds. A gas is its own cluster. Those runs are PySCF's, all-electron and scalar-relativistic (X2C), with density fitting and no counterpoise correction. The functionals are in x2c-TZVPPall with added diffuse functions, and the VV10 and rVV10 terms are evaluated on densities that were converged without them. CCSD(T) is on restricted Hartree–Fock orbitals in x2c-TZVPPall, with a frozen core, and without the empty natural orbitals that MP2 and HSE06 hardly fill. MP2 adds those orbitals and the step to x2c-QZVPPall with diffuse functions, without extrapolating. Whatever the cluster leaves out, such as most of a molecule's binding by dispersion, stays the hybrid's. As a test of the cut, the change from r²SCAN+rVV10 to HSE06-D3(BJ) in the barrier differs by 0.01 eV between cluster and slab, or 1% of that value. In six steps of deposition, ωB97M-V's values on a cluster lay a mean 0.07 eV (6%) from its values on the whole slab in our DFT code, mostly binding more, and 0.19 eV (25%) for one adsorption.", "zero_point_terms": "They are harmonic, from the vibrations of 10 atoms at and around the reacting bonds, with all the others held. DFT's are from central differences of 0.03 Å, which soften the turning of an X–H, so that a free H₂'s or HF's reads up to about 200i cm⁻¹. "}, "known_errors": ["Where 17 saddles from the same search were set against experiments, mostly for small molecules on silicon and metals, r²SCAN+rVV10's energy from the gas was off by 0.38 eV on average (70% of their mean size), and too low in 16. Against seven measured activation energies of eliminations from silanes, halodisilanes and germanes in the gas, r²SCAN+rVV10 with zero-point terms was off by 0.18 eV on average (8%), and missed our mark on the changes between like reactions (0.28 eV off, or about 100% of their mean size). On those molecules ωB97M-V (7%) and CCSD(T) (5%) met our marks. The highest step of one atom's removal didn't predict the measured activation energies of eight whole etches of Si and SiO₂, and missed our mark. Three of those, all by halogens or their atoms, had a stage for which no path to a stable product was found, and the other five were off by 0.8 eV on average (about 80%). These checks, and any counts of repeated searches, are from calculations in our DFT code, another code. The quickest 26 of 28 steps that were searched afresh in both codes had the same sort of outcome, though in one a search found only a part of the path. Their r²SCAN+rVV10 barriers and other energies differed by a mean 0.018 eV (under 2%), and by at most 0.05 eV but for two reaction energies (0.13 and 0.28 eV), whose searches probably found different products. The other 2 weren't compared.", "In a random 44 steps with a whole barrier, a harder search from another seed moved that by a mean 0.04 eV (3%), and lowered no highest saddle by over 0.05 eV, but in two it found only a barrier 0.3 or 0.5 eV (5 or 48%) higher. Of eight with a partial or stray path, it lowered one by 1.05 eV (75% of those barriers' mean). Of 11 with no barrier, it gave a saddle in one. ", "Energies are electronic ones, extrapolated to no smearing, with no zero-point, thermal or entropy terms and no spin–orbit coupling. They hold for this slab and coverage, and the slab's size wasn't varied for this case."], "reacting_bonds": {"mechanism_searched": "The reacting Si atom gains Cl, and the Si atom from which it parts gains H.", "site_and_mechanism": "directly", "bonds_to_form": ["Si72–Cl76", "Si46–H77"], "bonds_to_break": ["Cl76–H77", "Si72–Si46"]}, "outcome": "One saddle was found on the path.", "values": [{"quantity": "barrier", "definition": "The energy of the saddle less that of the path's start.", "eV": {"r²SCAN+rVV10": 1.58, "CCSD(T) on a cluster": 2.02, "HSE06-D3(BJ)": 1.77, "rev-vdW-DF2": 1.57, "RPBE": 1.9, "ωB97M-V on a cluster": 1.93}, "agreement": "The slab's 3 methods with dispersion span 0.20 eV, or 13% of r²SCAN+rVV10's value.", "zero_point_term_to_add_eV": {"r²SCAN+rVV10": -0.05}}, {"quantity": "saddle's energy from the gas", "definition": "The energy of the saddle less that of the reactants apart. It's negative where the saddle lies below the gas's level.", "eV": {"r²SCAN+rVV10": 1.4, "CCSD(T) on a cluster": 1.83, "HSE06-D3(BJ)": 1.56, "rev-vdW-DF2": 1.39, "RPBE": 1.94, "ωB97M-V on a cluster": 1.74}, "agreement": "The slab's 3 methods with dispersion agree on the sign, and span 0.17 eV, or 12% of r²SCAN+rVV10's value. RPBE, without dispersion, has the same sign as r²SCAN+rVV10.", "zero_point_term_to_add_eV": {"r²SCAN+rVV10": -0.02}}, {"quantity": "reverse barrier", "definition": "The energy of the saddle less that of the path's end.", "eV": {"r²SCAN+rVV10": 2.26, "CCSD(T) on a cluster": 2.69, "HSE06-D3(BJ)": 2.3, "rev-vdW-DF2": 2.12, "RPBE": 2.64, "ωB97M-V on a cluster": 2.6}, "agreement": "The slab's 3 methods with dispersion span 0.18 eV, or 8% of r²SCAN+rVV10's value.", "zero_point_term_to_add_eV": {"r²SCAN+rVV10": -0.08}}, {"quantity": "largest rise", "definition": "Each method's own largest rise from one state to a later one, between the reactants and the products, among the states that it calculated. In r²SCAN+rVV10 it's from the path's start to the saddle.", "eV": {"r²SCAN+rVV10": 1.58, "CCSD(T) on a cluster": 2.02, "HSE06-D3(BJ)": 1.77, "rev-vdW-DF2": 1.57, "RPBE": 1.94, "ωB97M-V on a cluster": 1.93}, "agreement": "The slab's 3 methods with dispersion span 0.20 eV, or 13% of r²SCAN+rVV10's value.", "zero_point_term_to_add_eV": {"r²SCAN+rVV10": -0.05}}, {"quantity": "adsorption energy", "definition": "The energy of the path's start less that of the reactants apart. It's negative where the gas binds, before it reacts. Only places near the reacting sites were searched.", "eV": {"r²SCAN+rVV10": -0.19, "CCSD(T) on a cluster": -0.19, "HSE06-D3(BJ)": -0.21, "rev-vdW-DF2": -0.18, "RPBE": 0.04, "ωB97M-V on a cluster": -0.19}, "agreement": "The slab's 3 methods with dispersion agree on the sign, and span 0.03 eV, or 16% of r²SCAN+rVV10's value. RPBE, without dispersion, has the opposite sign to r²SCAN+rVV10.", "zero_point_term_to_add_eV": {"r²SCAN+rVV10": 0.03}}, {"quantity": "reaction energy", "definition": "The energy of the products apart less that of the reactants apart. It's negative where the step releases energy. The surface after was relaxed from this path's end, and may not be in its lowest form.", "eV": {"r²SCAN+rVV10": -0.68, "CCSD(T) on a cluster": -0.64, "HSE06-D3(BJ)": -0.49, "rev-vdW-DF2": -0.54, "RPBE": -0.8, "ωB97M-V on a cluster": -0.64}, "agreement": "The slab's 3 methods with dispersion agree on the sign, and span 0.19 eV, or 28% of r²SCAN+rVV10's value. RPBE, without dispersion, has the same sign as r²SCAN+rVV10.", "zero_point_term_to_add_eV": {"r²SCAN+rVV10": 0.05}}, {"quantity": "reaction energy before anything leaves", "definition": "The energy of the path's end less that of the reactants apart.", "eV": {"r²SCAN+rVV10": -0.86, "CCSD(T) on a cluster": -0.86, "HSE06-D3(BJ)": -0.74, "rev-vdW-DF2": -0.73, "RPBE": -0.7, "ωB97M-V on a cluster": -0.86}, "agreement": "The slab's 3 methods with dispersion agree on the sign, and span 0.13 eV, or 15% of r²SCAN+rVV10's value. RPBE, without dispersion, has the same sign as r²SCAN+rVV10.", "zero_point_term_to_add_eV": {"r²SCAN+rVV10": 0.06}}, {"quantity": "desorption energy of what leaves", "definition": "The energy of the products apart less that of the path's end. It includes the surface's relaxation afterwards, and no barrier to it was searched for.", "eV": {"r²SCAN+rVV10": 0.18, "CCSD(T) on a cluster": 0.22, "HSE06-D3(BJ)": 0.25, "rev-vdW-DF2": 0.19, "RPBE": -0.1, "ωB97M-V on a cluster": 0.23}, "agreement": "The slab's 3 methods with dispersion agree on the sign, and span 0.07 eV, or 39% of r²SCAN+rVV10's value. RPBE, without dispersion, has the opposite sign to r²SCAN+rVV10.", "zero_point_term_to_add_eV": {"r²SCAN+rVV10": -0.01}}], "rate_constants": {"about": "log₁₀ of rates in s⁻¹ over one saddle at one site, by harmonic transition-state theory. Each takes its method's energies, and r²SCAN+rVV10's quantum vibrations of the atoms that the zero-point terms cover, with those under 50 cm⁻¹ raised to that. The spread is that of the methods with dispersion. It isn't the whole error, since tunnelling, other paths, anharmonic motion and the other atoms' entropy are left out. None is given where a barrier is too low for the theory, or from a molecule that the method binds by under 3kT. They haven't been checked against measurements, and aren't rates of growth or etching.", "tables": [{"of": "From the gas over the saddle. It's for a free site and an ideal gas at 1 Torr, and holds while adsorbed molecules mostly desorb again. None is given where they would mostly fill the site.", "rates": [{"celsius": 25, "log10_per_second": {"r²SCAN+rVV10": -20.8, "CCSD(T) on a cluster": -28.1, "HSE06-D3(BJ)": -23.6, "rev-vdW-DF2": -20.7, "RPBE": -30.0, "ωB97M-V on a cluster": -26.6}, "spread_in_decades": 7.4}, {"celsius": 250, "log10_per_second": {"r²SCAN+rVV10": -10.9, "CCSD(T) on a cluster": -15.0, "HSE06-D3(BJ)": -12.4, "rev-vdW-DF2": -10.8, "RPBE": -16.1, "ωB97M-V on a cluster": -14.2}, "spread_in_decades": 4.2}, {"celsius": 600, "log10_per_second": {"r²SCAN+rVV10": -5.5, "CCSD(T) on a cluster": -7.9, "HSE06-D3(BJ)": -6.4, "rev-vdW-DF2": -5.4, "RPBE": -8.6, "ωB97M-V on a cluster": -7.4}, "spread_in_decades": 2.5}]}, {"of": "From the path's start over the saddle. The molecule can desorb instead, so this doesn't rank gases by how readily they react.", "rates": [{"celsius": 25, "log10_per_second": {"r²SCAN+rVV10": -14.4, "CCSD(T) on a cluster": -21.8, "HSE06-D3(BJ)": -17.6, "rev-vdW-DF2": -14.3, "RPBE": null, "ωB97M-V on a cluster": -20.4}, "spread_in_decades": 7.5}, {"celsius": 250, "log10_per_second": {"r²SCAN+rVV10": -3.5, "CCSD(T) on a cluster": -7.7, "HSE06-D3(BJ)": -5.3, "rev-vdW-DF2": -3.4, "RPBE": null, "ωB97M-V on a cluster": -6.9}, "spread_in_decades": 4.3}]}, {"of": "Backwards from the path's end over the saddle. The molecule can desorb instead, so this doesn't rank gases by how readily they react.", "rates": [{"celsius": 25, "log10_per_second": {"r²SCAN+rVV10": -24.6, "CCSD(T) on a cluster": -32.0, "HSE06-D3(BJ)": -25.3, "rev-vdW-DF2": -22.2, "RPBE": null, "ωB97M-V on a cluster": -30.5}, "spread_in_decades": 9.8}, {"celsius": 250, "log10_per_second": {"r²SCAN+rVV10": -8.7, "CCSD(T) on a cluster": -12.9, "HSE06-D3(BJ)": -9.1, "rev-vdW-DF2": -7.4, "RPBE": null, "ωB97M-V on a cluster": -12.1}, "spread_in_decades": 5.5}, {"celsius": 600, "log10_per_second": {"r²SCAN+rVV10": null, "CCSD(T) on a cluster": null, "HSE06-D3(BJ)": -0.5, "rev-vdW-DF2": null, "RPBE": null, "ωB97M-V on a cluster": null}}]}]}, "notes": ["A separate search over sites and conformers found no product of this equation alone that lies more than 0.05 eV below this path's."], "states": {"about": "All of these are r²SCAN+rVV10's, unless a key names another method. An atom's number is its place in the cell, and a bonded neighbour is any atom within about 1.3 times the sum of the covalent radii, which at a saddle can be a mere contact. Energies count from the surface before the step, with any arriving gas far away. An imaginary wavenumber is from DFT's curvature along a direction that the optimiser's model gave, so its size is roughly a lower limit. Stiff vibrations are the harmonic ones above 1300 cm⁻¹, of the atoms around the reacting bonds alone. A slab's gap and edges are those of the whole thin slab at its k-points, surface states and underside included, so they aren't the material's own. Those points omit Γ, so they can overstate even the slab's gap, and serve only to compare states. Where a molecule has no bound empty level, its LUMO is a state of its box. The dipole is the whole cell's, and is positive where its positive end is on top. Bader's charges are left out where their basins were doubtful, and on a slab with covalent bonds between like atoms, where their signs can mislead. Hirshfeld's are on another scale, and are usually several times smaller. ", "in_order": [{"state": "the surface before the step", "is": "a minimum", "lengths_Å": {"Si72–Si46": 2.31}, "bonded_neighbours_Å": {"Si46": "Si72 2.31, Si45 2.35, Si37 2.35, Si43 2.35", "Si72": "F75 1.58, F74 1.58, F73 1.58, Si46 2.31"}, "hirshfeld_charges_e": {"Si46": -0.01, "Si72": 0.48}, "gap_eV": {"r²SCAN+rVV10": 1.43, "HSE06-D3(BJ)": 1.85}, "band_edges_from_the_vacuum_eV": {"r²SCAN+rVV10": {"highest_filled": -5.49, "lowest_empty": -4.06}, "HSE06-D3(BJ)": {"highest_filled": -5.75, "lowest_empty": -3.9}}, "dipole_e_Å": -0.27}, {"state": "the arriving gas", "is": "a molecule of HCl", "lengths_Å": {"Cl76–H77": 1.28}, "stiff_vibrations_per_cm": [2979], "bonded_neighbours_Å": {"Cl76": "H77 1.28", "H77": "Cl76 1.28"}, "hirshfeld_charges_e": {"Cl76": -0.11, "H77": 0.11}, "homo_lumo_gap_eV": {"r²SCAN+rVV10": 7.79, "HSE06-D3(BJ)": 8.3}}, {"state": "the path's start", "is": "a minimum", "energy_eV": -0.19, "lengths_Å": {"Si72–Cl76": 4.34, "Si46–H77": 4.69, "Cl76–H77": 1.28, "Si72–Si46": 2.31}, "stiff_vibrations_per_cm": [2903], "bonded_neighbours_Å": {"Si46": "Si72 2.31, Si43 2.35, Si45 2.35, Si37 2.35", "Si72": "F73 1.58, F74 1.58, F75 1.60, Si46 2.31", "Cl76": "H77 1.28", "H77": "Cl76 1.28"}, "hirshfeld_charges_e": {"Si46": -0.01, "Si72": 0.48, "Cl76": -0.09, "H77": 0.09}, "gap_eV": {"r²SCAN+rVV10": 1.43, "HSE06-D3(BJ)": 1.85}, "dipole_e_Å": -0.34}, {"state": "the saddle", "is": "a saddle", "energy_eV": 1.4, "lengths_Å": {"Si72–Cl76": 2.51, "Si46–H77": 1.84, "Cl76–H77": 1.68, "Si72–Si46": 2.61}, "angles_deg": {"H77–Cl76–Si72": 42, "Si46–Si72–Cl76": 87, "Cl76–H77–Si46": 169, "Si72–Si46–H77": 40}, "imaginary_wavenumber_per_cm": 777, "stiff_vibrations_per_cm": [1336], "bonded_neighbours_Å": {"Si46": "H77 1.84, Si37 2.35, Si45 2.35, Si43 2.36, Si72 2.61", "Si72": "F74 1.57, F75 1.57, F73 1.61, H77 1.69, Cl76 2.51, Si46 2.61", "Cl76": "H77 1.68, Si72 2.51", "H77": "Cl76 1.68, Si72 1.69, Si46 1.84"}, "hirshfeld_charges_e": {"Si46": 0.05, "Si72": 0.5, "Cl76": -0.12, "H77": -0.01}, "gap_eV": {"r²SCAN+rVV10": 1.43, "HSE06-D3(BJ)": 1.85}, "dipole_e_Å": -0.46}, {"state": "the path's end", "is": "a minimum", "energy_eV": -0.86, "lengths_Å": {"Si72–Cl76": 2.0, "Si46–H77": 1.49, "Cl76–H77": 3.32, "Si72–Si46": 4.8}, "stiff_vibrations_per_cm": [2152], "bonded_neighbours_Å": {"Si46": "H77 1.49, Si45 2.35, Si43 2.35, Si37 2.35", "Si72": "F75 1.57, F74 1.57, F73 1.57, Cl76 2.00", "Cl76": "Si72 2.00", "H77": "Si46 1.49"}, "hirshfeld_charges_e": {"Si46": 0.06, "Si72": 0.6, "Cl76": -0.04, "H77": -0.08}, "gap_eV": {"r²SCAN+rVV10": 1.43, "HSE06-D3(BJ)": 1.85}, "dipole_e_Å": -0.04}, {"state": "the surface after the step", "is": "a minimum", "lengths_Å": {"Si46–H77": 1.49}, "stiff_vibrations_per_cm": [2145], "bonded_neighbours_Å": {"Si46": "H77 1.49, Si45 2.34, Si37 2.35, Si43 2.35", "H77": "Si46 1.49"}, "hirshfeld_charges_e": {"Si46": 0.06, "H77": -0.07}, "gap_eV": {"r²SCAN+rVV10": 1.43, "HSE06-D3(BJ)": 1.85}, "band_edges_from_the_vacuum_eV": {"r²SCAN+rVV10": {"highest_filled": -5.05, "lowest_empty": -3.62}, "HSE06-D3(BJ)": {"highest_filled": -5.3, "lowest_empty": -3.45}}, "dipole_e_Å": 0.0}, {"state": "the leaving gas", "is": "a molecule of SiClF₃", "lengths_Å": {"Si72–Cl76": 2.0}, "bonded_neighbours_Å": {"Si72": "F74 1.57, F73 1.57, F75 1.57, Cl76 2.00", "Cl76": "Si72 2.00"}, "hirshfeld_charges_e": {"Si72": 0.6, "Cl76": -0.06}, "homo_lumo_gap_eV": {"r²SCAN+rVV10": 8.68, "HSE06-D3(BJ)": 9.21}}]}, "structures": {"about": "Positions in Å of the reacting groups and the atoms that hold them, with the vacuum along +z. The minima and saddles are r²SCAN+rVV10's. The slab is periodic in its plane, so two bonded atoms may be printed a cell apart.", "the path's start": "Si37 5.78 5.56 13.76; Si43 1.90 5.56 13.76; Si45 3.85 2.20 13.76; Si46 3.84 4.44 14.47; Si72 3.85 4.46 16.78; F73 4.94 3.50 17.40; F74 4.11 5.90 17.38; F75 2.45 3.99 17.39; Cl76 0.27 6.36 18.33; H77 1.03 5.35 18.10", "the saddle": "Si37 5.80 5.56 13.80; Si43 1.89 5.57 13.80; Si45 3.84 2.18 13.80; Si46 3.85 4.44 14.48; Si72 4.36 4.14 17.02; F73 5.67 3.38 16.48; F74 5.05 5.30 17.83; F75 3.69 2.96 17.83; Cl76 2.22 5.38 17.44; H77 3.12 4.86 16.12", "the path's end": "Si37 5.77 5.55 13.78; Si43 1.92 5.55 13.76; Si45 3.84 2.22 13.76; Si46 3.85 4.44 14.52; Si72 5.06 5.81 18.96; F73 5.93 5.28 17.77; F74 5.96 6.72 19.86; F75 4.59 4.58 19.81; Cl76 3.49 6.83 18.28; H77 3.83 4.42 16.02"}, "run_times": ["relaxations with the learned potential PET-MAD and D3(BJ) (75 atoms): 56 s on 8 vCPUs (AMD EPYC).", "search for the step's paths with the learned potential PET-MAD and D3(BJ) (77 atoms): 2,658 s on 16 vCPUs (AMD EPYC).", "starts for a second search with the learned potential PET-MAD and D3(BJ) (77 atoms): 180 s on 8 vCPUs (AMD EPYC).", "searches for saddles and their ends with a learned potential, and not DFT (77 atoms): 41 s on one shared H100.", "single points on a second search's paths with the learned potential PET-MAD and D3(BJ) (77 atoms): 53 s on 4 vCPUs (AMD EPYC).", "search for the lowest product with the learned potential PET-MAD and D3(BJ) (77 atoms): 107 s on 16 vCPUs (AMD EPYC).", "first guesses at the step's saddles with the learned potential PET-MAD and D3(BJ) (77 atoms): 215 s on 16 vCPUs (AMD EPYC).", "relaxations with a learned potential, and not DFT (72 atoms): 13 s on one shared H100.", "checks of the proposed structures with the learned potential PET-MAD and D3(BJ) (77 atoms): 26 s on 8 vCPUs (AMD EPYC).", "single points of a molecule or a capped cluster in HSE06-D3(BJ), ωB97M-V, r²SCAN+rVV10, in a triple-zeta basis, in PySCF, 7 runs (2 to 19 atoms): 6 to 147 s each on 8 vCPUs (AMD EPYC).", "CCSD(T) of a molecule or a capped cluster in a triple-zeta basis, with MP2 in a quadruple-zeta one, in PySCF, 4 runs (17 to 19 atoms): 480 to 1,029 s each on 16 vCPUs (AMD EPYC, Intel Xeon).", "CCSD(T) of a molecule or a capped cluster in a triple-zeta basis, with MP2 in a quadruple-zeta one, in PySCF, 3 runs (2 to 14 atoms): 8 to 63 s each on 8 vCPUs (AMD EPYC)."]}